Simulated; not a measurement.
{"subject": "Diffusion of one C adatom on monolayer 1T-SnS₂", "series": ["Adatoms on monolayer 1T-SnS₂, in which the adatom changes", "C adatoms on free-standing monolayers, in which the monolayer changes"], "substrate": "The cell has Sn₁₆S₃₂ and one adatom, in 14.62 × 14.62 Å at 60°, and is 18.4 Å high. The sheet is free-standing, with no atom held, and its unstrained r²SCAN+rVV10 lattice constant is 3.655 Å. The clean slab was relaxed in each semilocal method, also from one random shake, which found nothing lower by over 0.02 eV.", "method": {"r²SCAN+rVV10": "Plane-wave PAW in the DFT code, with a cutoff of 450 eV (the middle of a smooth one), 2 × 2 k-points centred on Γ, Gaussian smearing of 0.01 eV extrapolated to zero, and a dipole correction. Spin is collinear, with a free moment. Each site and saddle is converged to 0.03 eV/Å on DFT's own forces, and each saddle's DFT curvature along its path is negative or nearly zero, unless a doubt says otherwise. Forces had an SCF tolerance of 1e-6 eV an atom, which is looser than the default. Each energy had the default, and the program's search for lower electronic states.", "rev-vdW-DF2": "Converged in the same way at its own lattice constant (+0.8%), with a cutoff of 420 eV. Its points began at r²SCAN+rVV10's, and it had no search of its own for other sites or paths.", "PBEsol": "Converged in the same way at its own lattice constant (-0.3%), with a cutoff of 420 eV. Its points began at r²SCAN+rVV10's, and it had no search of its own for other sites or paths.", "HSE06+D3(BJ)": "Single points on r²SCAN+rVV10's structures, at 420 eV, with the search for lower electronic states. D3 has its published weights, under which its coefficients can jump along a path, so the barriers are HSE06's without it. Only each route's highest saddle was repeated.", "search": "The learned potential PET-MAD-S v1.6.0 and then PET-OMat-S v1.0.0, corrected to this case's 85 r²SCAN+rVV10 points, proposed the structures. From 8 unlike places it found 9 sites and traced 31 paths between sites. Exchange with the surface's atoms isn't covered. Every energy here is DFT's, but which sites a saddle joins, and the stability of each point in other directions, rest on that corrected potential.", "left_out": "The energies have no zero-point or thermal part, and no spin–orbit coupling. The cell is neutral, and the surface has no defects but those named."}, "known_errors": ["Against 87 measured barriers on flat faces, mostly of metals, r²SCAN+rVV10's median error is 26% (0.08 eV), more often too high than too low, which misses our mark of 20%. Between cases that share an adatom or a substrate and differ by over 0.1 eV, it has the right order in 169 of 186 pairs, with a mean error of 47% of the mean difference. The measurements have errors too, and those of different laboratories sometimes differ severalfold. Only 9 of them aren't on metals (Ge(001), Si(001), TiO2(110), graphene), and there the median error is 31% (0.09 eV), or 26% in PBEsol.", "Against 26 measured adsorption energies of metal atoms, nearly all on metals, r²SCAN+rVV10's median error is 26% (0.53 eV; always guessing the measured median gives 15%), and it binds too strongly in 21. That misses our mark of 10%.", "A harder search from other starts, begun on another potential, was made for 10 random cases of this sort. It changed 1 of 8 barriers by over 0.03 eV (+0.03 eV), and 1 more had a value in only one of the searches. Rearranged structures are only met by chance, and it met one over 0.1 eV below the usual search's lowest in none of those cases. In one its lowest site was 0.4 eV (15%) higher.", "In 5 random cases on sheets, a wider cell changed barriers by a mean of 0.01 eV (2% of their mean size) and at most 0.02 eV, and adsorption energies by a mean of 0.03 eV (1% of their mean size) and at most 0.08 eV. In 1 case the larger cell gave no barrier."], "meanings": "An adsorption energy is from the clean slab and the free atom, and is negative where the atom binds. A barrier for hopping is the highest saddle on the lowest route that was found from the adatom's lowest site to a copy of it, less that site's energy. A structure counts as rearranged, and not as a site, if an atom of the slab has left its place, or if the adatom lies over 2 Å below where it would touch the slab from above (by covalent radii).", "doubts": ["Some of these results are doubtful; see the notes after them."], "energies_eV": {"barrier for hopping, in the easiest direction": {"r²SCAN+rVV10": 1.522, "rev-vdW-DF2": 1.427, "PBEsol": 1.734, "HSE06": 1.517}, "adsorption energy": {"r²SCAN+rVV10": -3.733, "rev-vdW-DF2": -4.694, "PBEsol": -5.122, "HSE06+D3(BJ)": -3.563}, "adsorption energy in the rearranged structure": {"r²SCAN+rVV10": -4.352}}, "agreement_between_methods": ["The barrier for hopping spans 0.307 eV among these 4 methods, or 20% of their mean size.", "The adsorption energy spans 1.559 eV among these 4 methods, or 36% of their mean size.", "They agree on the sign of each energy that more than one of them gives."], "routes_in_r²SCAN+rVV10": {"barrier for hopping, in the easiest direction": "Routes of this height span the whole plane. On the corrected potential one of them has 6 moves, of 0.6, 1.5, 1.1, 1.1, 1.5 and 0.6 Å, and advances by (1.8, 3.2) Å."}, "sites_and_saddles_in_r²SCAN+rVV10": {"lowest site": {"nearest_neighbours_A": "3 S at 1.83, 1 Sn at 2.17", "height_over_the_clean_slab's_outermost_atom_A": -0.62, "most_displaced_atom_of_the_slab": "Sn, by 1.32 Å, with its neighbours 1 C at 2.17, 3 S at 2.39 Å", "adatom's_Bader_charge_e": -0.53, "adatom's_Hirshfeld_moment_muB": 0.0, "cell's_moment_muB": 0.5, "atoms_around_the_adatom_A": "C 0.00 0.00 0.00; S 1.50 0.87 0.59; S -1.50 0.87 0.59; S 0.00 -1.74 0.59; Sn 0.00 0.00 -2.17; S 0.00 2.34 -2.66; S 2.03 -1.17 -2.66; S -2.03 -1.17 -2.66; Sn -1.82 3.18 -0.86; Sn 1.82 3.18 -0.86; Sn 3.67 -0.02 -0.86; Sn 1.85 -3.17 -0.86; Sn -3.67 -0.02 -0.86; Sn -1.85 -3.17 -0.86"}, "saddle of the hop": {"energy_over_the_lowest_site_eV": 1.522, "place": "0.2 Å from the site above a chalcogen of the lower plane", "nearest_neighbours_A": "1 S at 1.70, 1 S at 1.73", "height_over_the_clean_slab's_outermost_atom_A": 0.76, "most_displaced_atom_of_the_slab": "S, by 0.48 Å", "adatom's_Bader_charge_e": -0.39, "adatom's_Hirshfeld_moment_muB": 0.5, "cell's_moment_muB": 2.0, "highest_filled_and_lowest_empty_level_at_the_sampled_k_points_from_the_vacuum_eV": {"r²SCAN+rVV10": [-5.46, -5.34], "HSE06+D3(BJ)": [-5.59, -5.16]}, "adatom's_rough_share_of_the_motion_along_the_path": 0.61, "atoms_around_the_adatom_A": "C 0.00 0.00 0.00; S -1.48 -0.67 -0.52; S 1.50 -0.68 -0.54; S 0.01 2.32 -0.69; Sn -0.01 -1.97 -2.41; Sn -1.84 1.33 -2.22; Sn 1.85 1.34 -2.24; S 0.00 0.26 -3.70; S -0.04 -4.03 -0.81"}, "rearranged structure": {"energy_over_the_lowest_site_eV": -0.619, "place": "beneath the surface", "nearest_neighbours_A": "1 S at 1.61", "height_over_the_clean_slab's_outermost_atom_A": -0.43, "most_displaced_atom_of_the_slab": "S, by 1.18 Å, with its neighbours 1 C at 1.61 Å", "adatom's_Bader_charge_e": -1.26, "adatom's_Hirshfeld_moment_muB": 0.26, "cell's_moment_muB": 2.0, "highest_filled_and_lowest_empty_level_at_the_sampled_k_points_from_the_vacuum_eV": {"r²SCAN+rVV10": [-6.27, -5.56]}, "atoms_around_the_adatom_A": "C 0.00 0.00 0.00; S 0.00 0.00 1.61; Sn 1.80 -1.04 -1.13; Sn 0.00 2.08 -1.14; Sn -1.81 -1.04 -1.14; S 1.86 1.07 -2.60; S 0.00 -2.15 -2.60; S -1.86 1.07 -2.60; S 1.81 3.13 0.39; S 1.80 -3.14 0.39; S 3.62 0.01 0.39; S -1.81 -3.14 0.39; S -1.82 3.13 0.39; S -3.62 0.01 0.39"}}, "clean_surface": {"band_edges_on_a_Γ_centred_3x3_mesh_from_the_vacuum_eV": {"r²SCAN+rVV10": [-7.12, -5.16], "HSE06+D3(BJ)": [-7.41, -4.94]}, "the_same_at_the_k_points_of_the_adatom's_runs,_which_can_miss_the_edges": {"r²SCAN+rVV10": [-7.12, -5.16], "HSE06+D3(BJ)": [-7.41, -4.94]}}, "free_atom": {"moment_muB": {"r²SCAN+rVV10": 2.0, "rev-vdW-DF2": 2.0, "PBEsol": 2.0, "HSE06+D3(BJ)": 2.0}}, "notes_on_the_results": {"doubts": ["The search met a structure in which the atom has gone beneath the surface, or displaced or reacted with its atoms, and which is 0.62 eV lower in r²SCAN+rVV10. So any barriers are those of a metastable adatom, and the barrier to that structure, which wasn't calculated, may be lower.", "In r²SCAN+rVV10 a path between sites that is lower than the hop leads down into a rearranged structure, on the corrected potential. It wasn't counted as a hop, so the atom may well sink or react before it hops, and no rates are given.", "In r²SCAN+rVV10 the lowest site has partly filled or nearly touching levels, so the energy and moment there may depend on the cell and the k-mesh, and no polaron was sought.", "For the saddle of the hop, the program warned in HSE06+D3(BJ) of changed filling.", "For the lowest site, the program warned in HSE06+D3(BJ) that the state's uneven filling of the k-points may be an artefact of exact exchange.", "In HSE06+D3(BJ) the lowest site has partly filled or nearly touching levels, so the energy and moment there may depend on the cell and the k-mesh, and no polaron was sought.", "In r²SCAN+rVV10 and HSE06+D3(BJ) the spin differs between a site and its saddle. The barrier assumes that it changes freely, and a crossing of the two states elsewhere on the path could lie higher."]}, "run_times": ["r²SCAN+rVV10 scan of a sheet's lattice constant in the DFT code (3 atoms): 14 s on 8 vCPUs (AMD EPYC).", "r²SCAN+rVV10 relaxation of a clean slab (48 atoms): 58 s on 16 vCPUs (AMD EPYC).", "search for sites and paths on the learned potential PET-MAD-S v1.6.0 (49 atoms): 216 s on 8 vCPUs (AMD EPYC).", "r²SCAN+rVV10 single points that steer the search in the DFT code, 15 runs (49 atoms): 11 to 28 s each on one H100.", "search for sites and paths on the learned potential PET-OMat-S v1.0.0, corrected to the DFT points so far (49 atoms): 723 s on 8 vCPUs (AMD EPYC).", "search for sites and paths on the learned potential PET-OMat-S v1.0.0, corrected to the DFT points so far, 5 runs (49 atoms): 1,275 to 2,668 s each on 16 vCPUs (AMD EPYC, Intel Xeon).", "r²SCAN+rVV10 points that settle a minimum, and its search for lower states, in the DFT code, 2 runs (49 atoms): 28 to 29 s each on one H100.", "r²SCAN+rVV10 points that settle a saddle, and its search for lower states, in the DFT code, 5 runs (49 atoms): 45 to 148 s each on one H100.", "r²SCAN+rVV10 single point of a clean slab, with the search for lower states, in the DFT code (48 atoms): 44 s on 16 vCPUs (AMD EPYC).", "r²SCAN+rVV10 states of a free atom in the DFT code (1 atoms): 32 s on 8 vCPUs (AMD EPYC).", "r²SCAN+rVV10 single point of a clean slab, for its band edges, in the DFT code (48 atoms): 8 s on one H200.", "r²SCAN+rVV10 single points for the adatom's vibrations in the DFT code, 2 runs (49 atoms): 19 to 22 s each on one H100.", "rev-vdW-DF2 scan of a sheet's lattice constant in the DFT code (3 atoms): 21 s on 8 vCPUs (AMD EPYC).", "rev-vdW-DF2 relaxation of a clean slab, 2 runs (48 atoms): 14 to 67 s each on 16 vCPUs (AMD EPYC).", "rev-vdW-DF2 single point of a clean slab, with the search for lower states, in the DFT code (48 atoms): 38 s on 16 vCPUs (AMD EPYC).", "rev-vdW-DF2 states of a free atom in the DFT code (1 atoms): 68 s on 8 vCPUs (AMD EPYC).", "rev-vdW-DF2 points that settle a minimum, and its search for lower states, in the DFT code (49 atoms): 26 s on one H100.", "rev-vdW-DF2 points that settle a saddle, and its search for lower states, in the DFT code (49 atoms): 57 s on one H100.", "PBEsol scan of a sheet's lattice constant in the DFT code (3 atoms): 15 s on 8 vCPUs (AMD EPYC).", "PBEsol relaxation of a clean slab, 2 runs (48 atoms): 8 to 37 s each on 16 vCPUs (AMD EPYC).", "PBEsol single point of a clean slab, with the search for lower states, in the DFT code (48 atoms): 32 s on 16 vCPUs (AMD EPYC).", "PBEsol states of a free atom in the DFT code (1 atoms): 39 s on 8 vCPUs (AMD EPYC).", "PBEsol points that settle a minimum, and its search for lower states, in the DFT code (49 atoms): 28 s on one H100.", "PBEsol points that settle a saddle, and its search for lower states, in the DFT code (49 atoms): 68 s on one H100.", "HSE06+D3(BJ) single point of a clean slab, with the search for lower states, in the DFT code (48 atoms): 22 s on one H200.", "HSE06+D3(BJ) states of a free atom in the DFT code (1 atoms): 35 s on 8 vCPUs (AMD EPYC 9755).", "HSE06+D3(BJ) single point of a clean slab, for its band edges, in the DFT code (48 atoms): 8 s on one H200.", "HSE06+D3(BJ) single points, with the search for lower states, in the DFT code (49 atoms): 50 s on one H100."]}